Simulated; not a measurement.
{"property": "capture of carriers at a defect's level", "host": "wurtzite GaN", "formula": "GaN", "space_group": "P6_3mc", "defect": "Li on a site of Ga next to an interstitial Li", "symbol": "Li_Ga–Li_i", "level": "(+1/0)", "series": ["Capture at the levels of Li_Ga–Li_i in wurtzite GaN", "Capture at the (+1/0) level of Li_Ga in wurtzite GaN, alone and with a neighbouring defect", "Capture at the (+1/0) level of Li_i in wurtzite GaN, alone and with a neighbouring defect"], "method": "Every value is calculated by DFT, and not measured, in our plane-wave PAW DFT code. Each is under its method's name: the screened hybrid HSE06; DD-r²SCAN, which is r²SCAN with a share of 1/ε∞ = 0.184 of unscreened exact exchange; the middle-range hybrid HISS; or plain r²SCAN, whose gap is too narrow. The cell has 156 sites, on r²SCAN's lattice, with one mean-value k-point and smooth cutoffs centred on 480 eV (HSE06 and HISS) and 510 eV (DD-r²SCAN and r²SCAN). Each charge's start came from a search of many sites, shapes and spins in r²SCAN and HSE06, on an earlier build. HSE06 relaxed those starts. To find two states that a downhill path joins, one charge's structure is then given the other charge and relaxed. Each method relaxed both states at those spins, and followed each along the line through the minima, with closed shells kept unpolarised. Lower electronic states were searched for at both minima's structures, and not at the other points. The points take a looser SCF tolerance than the default, which moved a test's energy by under 0.2 meV. Where the carrier leaves its orbital on the defect, the difference of the two curves is extended as a straight line. Levels have Kumagai and Oba's correction (Phys. Rev. B 89, 195205), and count from that method's own band edges. The ions beyond the cell are added, as a second vibration that a point charge displaces, to the relaxation energies, Huang–Rhys factors, light, barriers and cross-sections. Cross-sections follow Alkauskas, Yan and Van de Walle (Phys. Rev. B 90, 075202), on each method's anharmonic curves. All take HSE06's electron–phonon coupling with the bands within 26 meV of the edge, uncorrected for the cell's charge, and a point charge's Sommerfeld factor at HSE06's harmonic mean mass. That analysis is by our own code. There is no spin–orbit coupling, dispersion term, vibrational entropy or narrowing of the gap by vibrations.", "lab_check": {"result": "This kind missed most of the marks that were set before it was compared with measurements. Only its levels passed. The figures are HSE06's, mostly for Si, Ge and GaN, and no gate oxide or silicon nitride was checked.", "levels": "Passed in HSE06 and DD-r²SCAN, and missed in the other two. 55 of 57 were found, and missed by 0.13 eV on average (10% of the gap), and by up to 0.67. DD-r²SCAN's missed by 0.13, HISS's by 0.18 and r²SCAN's by 0.28. Differences within a host missed by 0.14 eV, which is 90% of their mean size, though those over 0.2 eV had the right sign in 93% of pairs. The only three in oxides (Ga₂O₃ and ZnO) were all about 0.4 eV too shallow (34 to 71% of their depth). HSE06's gaps of GaN and AlN are 8% too narrow, and the other hybrids' 5 to 16% too wide. Oxides' gaps may be further off.", "relaxation_energies": "Missed. 20 were too large by 0.17 eV on average (53% of the measured mean), as an offset and not a factor, and the other hybrids' were larger still. In GaN about 0.07 eV of that comes from how the measured ones are defined. Changes within a host were good to 28%, and those over 0.1 eV had the right sign in 96% of pairs. Ten phonon energies were 37% too low, largely as they leave out the ions beyond the cell.", "light": "Missed. All 16 energies were too low, by 0.45 eV on average (17%; DD-r²SCAN's missed by 12% and HISS's by 11%) and by up to 1.3 in ZnO, though changes over 0.2 eV within a host all had the right sign. Ten widths in GaN were within 11% on average, but their order was unreliable.", "cross_sections": "Missed badly. 30 of 44 got a value. The 16 that release under three times their relaxation energy were off by a median factor of 10, and by up to 10⁵. The other 14 were off by a median factor of about 6,000, and by up to 10¹⁰ or more, nearly all too low, as were all 7 at attractive centres.", "barriers": "Missed. The cross-sections' own had a value for only 11, which missed by 0.02 eV on average, or as much as their size. Of the 16 classical barriers on the curves, 8 were under 0.1 eV, and the rest were 0.12 to 2.3 eV. So a high barrier or a small cross-section here doesn't show that the real capture is slow."}, "known_error": "A random sample, of 69 levels of 25 defects, was repeated in HSE06 in a cell about twice as large, at one k-point. In gaps over 2 eV the levels moved by 0.3% of the gap on average, the relaxation energies by 1.5% of their mean and the barriers by 5% of theirs. In narrower gaps those were 1.3%, 7% and 27%, the last mostly in a few cases. Cross-sections typically moved under twofold, but at worst by over 10⁵ (in Ge). By the later, fuller set of those repeats, about one in nine distances between the minima, and one in seven Huang–Rhys factors, moved by 10% or more. Searching 26 crossings in all coordinates changed their barriers by about 20% of their mean, and lowered 5 by over 0.1 eV. In a small cell, VASP's HSE06 repeated 172 sums of the two relaxation energies to 0.3% of their mean in the wider gaps, and to 0.5% in the narrower. In one more it ended in another electronic state, and was 55% higher. A barrier that rests on an extended curve is rough. Searching 61 defects again, with three times the random moves, found a lower state at 7 of their 183 stable charges (4%).", "definitions": "Q is the mass-weighted distance along the straight line from the higher charge's minimum (x = 0) to the lower's (x = 1). A charge's relaxation energy is its energy at the other's structure above its own minimum. Its phonon energy is from the cell's curvature along Q about that minimum, and its Huang–Rhys factor counts the phonons in its relaxation. A barrier on the curves is the least classical energy at which the two states meet, with the carrier at its band's edge. Tunnelling or a crossing off the line can make a real activation energy far lower, and a repulsive centre's field adds to it. Marcus's is (released − λ)²/4λ, for the mean relaxation energy λ, where the two are within twofold. A capture is inverted if it releases more than the final charge's relaxation energy. Light's energies are vertical ones, between the level and that band's edge. They're given where they lie in the gap and both charges keep the carrier on the defect, and don't show that it glows. A width is at half height, for a Gaussian. It takes one vibration along the line for all those in the cell, and so is narrower than they would give wherever soft and stiff ones both take part. A cross-section is for direct capture by many phonons alone, into one final structure, and is the coefficient over √(3kT/m), with the density-of-states mass. It leaves out capture through excited or hydrogen-like states, other vibrations, Auger capture and light, so a real one can be far larger. The carrier is taken to be in its band, though many oxides trap holes by themselves. A host's atom between the sites, with an empty site beside it, has sometimes just swung aside by about 1 Å, with its bonds whole. A small v is a vacancy.", "notes_with_values_in_HSE06_unless_they_name_another_method": ["Some of these results are doubtful; see the notes after them."], "band_gap_eV": {"HSE06": 3.21, "DD-r²SCAN": 3.69, "HISS": 4.06, "r²SCAN": 2.36}, "level_above_valence_band_eV": {"HSE06": 0.23, "DD-r²SCAN": 0.52, "HISS": 0.63, "r²SCAN": -0.14}, "distance_between_the_minima_u½Å": {"HSE06": 1.75, "DD-r²SCAN": 1.81, "HISS": 1.9, "r²SCAN": 0.51}, "longest_move_of_an_atom_Å": {"HSE06": 0.14, "DD-r²SCAN": 0.13, "HISS": 0.13, "r²SCAN": 0.04}, "part_of_each_relaxation_energy_from_ions_beyond_the_cell_eV": 0.14, "states": [{"charge": 1, "net_spin_μB": 2, "structure_in_HSE06": "One Li lies between the sites, with 4 N at 1.96 to 2.15 Å, 1 Li at 2.09 Å and 3 Ga at 2.48 to 2.51 Å. One Li lies between the sites, with 3 N at 1.96 to 2.04 Å, 1 Li at 2.09 Å and 4 Ga at 2.43 to 2.63 Å. A 4-fold site of Ga is empty, 1.02 Å from the Li and 1.32 Å from the Li. Those two atoms are 2.09 Å apart.", "relaxation_is_a_rough_one_from_an_extended_curve_in": "HSE06 and DD-r²SCAN", "relaxation_energy_eV": {"HSE06": 0.5, "DD-r²SCAN": 0.59, "HISS": 0.73, "r²SCAN": 0.16}, "phonon_energy_meV": {"HSE06": 34, "DD-r²SCAN": 35, "HISS": 37, "r²SCAN": 23}, "Huang_Rhys_factor": {"HSE06": 12.0, "DD-r²SCAN": 14.0, "HISS": 18.0, "r²SCAN": 2.3}}, {"charge": 0, "net_spin_μB": 1, "structure_in_HSE06": "One Li lies 0.89 Å from a 4-fold site of Ga, with 4 N at 1.85 to 2.29 Å, 1 Li at 2.03 Å and 3 Ga at 2.47 to 2.58 Å. One Li lies between the sites, with 3 N at 1.97 to 2.05 Å, 1 Li at 2.03 Å and 4 Ga at 2.43 to 2.62 Å. Those two atoms are 2.03 Å apart.", "relaxation_energy_eV": {"HSE06": 0.57, "DD-r²SCAN": 0.66, "HISS": 0.8, "r²SCAN": 0.18}, "phonon_energy_meV": {"HSE06": 38, "DD-r²SCAN": 39, "HISS": 41, "r²SCAN": 32}, "Huang_Rhys_factor": {"HSE06": 13.0, "DD-r²SCAN": 15.0, "HISS": 18.0, "r²SCAN": 2.6}}], "electron_capture": {"reaction": "Li_Ga–Li_i(+1) + e⁻ → Li_Ga–Li_i(0)", "centre": "attractive", "energy_released_eV": {"HSE06": 2.98, "DD-r²SCAN": 3.17, "HISS": 3.43, "r²SCAN": 2.51}, "barrier_rests_on_an_extended_curve_in": "HSE06, DD-r²SCAN, HISS and r²SCAN", "barrier_on_the_curves_eV": {"HSE06": "over 2.5", "DD-r²SCAN": "2.3 to over 2.5, by where the extension begins", "r²SCAN": "over 2.5"}, "Marcus's_barrier_eV": {"HSE06": "over 2.5", "DD-r²SCAN": "over 2.5", "HISS": 2.31, "r²SCAN": "over 2.5"}, "emitted_light_eV": {"HSE06": 2.41, "DD-r²SCAN": 2.51, "HISS": 2.63, "r²SCAN": 2.33}, "its_width_at_0_K_eV": {"HISS": 0.46, "r²SCAN": 0.28}, "doubts_on_the_cross_section": "In HSE06 the capture releases over three times its relaxation energy, where one vibration gives far too little, and other routes usually take over. The coupling along the line is very weak, as it is where symmetry forbids it, so other vibrations, or a band just past the edge, may carry the capture. The coupling was taken at a minimum beyond the stretch over which the curves follow one orbital, so it may be another orbital's. An attractive centre often captures much faster through its hydrogen-like states.", "direct_multiphonon_cross_section_at_300_K_cm²": {"HSE06": "under 1e-24", "HISS": "under 1e-24", "r²SCAN": "under 1e-24"}, "in_HSE06": {"coupling_eV_per_u½Å": 0.0001, "coupling_taken_at": "Li_Ga–Li_i(+1)", "Sommerfeld_factor_at_300_K": 7.4}}, "hole_capture": {"reaction": "Li_Ga–Li_i(0) + h⁺ → Li_Ga–Li_i(+1)", "centre": "neutral", "energy_released_eV": {"HSE06": 0.23, "DD-r²SCAN": 0.52, "HISS": 0.63, "r²SCAN": -0.14}, "barrier_rests_on_an_extended_curve_in": "DD-r²SCAN", "barrier_on_the_curves_eV": {"HSE06": 0.05, "DD-r²SCAN": 0.0, "HISS": 0.0}, "Marcus's_barrier_eV": {"HSE06": 0.04, "DD-r²SCAN": 0.0, "HISS": 0.01, "r²SCAN": 0.14}, "absorbed_light_that_frees_the_carrier_eV": {"HSE06": 0.8, "DD-r²SCAN": 1.18, "HISS": 1.43}, "doubts_on_the_cross_section": "The coupling was taken at a minimum beyond the stretch over which the curves follow one orbital, so it may be another orbital's. A value over 3.2e-14 cm² passes what s-wave scattering allows at 300 K, so it only shows that the capture is very fast.", "direct_multiphonon_cross_section_at_300_K_cm²": {"HSE06": 6.6e-15, "DD-r²SCAN": 3.2e-14, "HISS": 2.8e-14, "r²SCAN": 9.8e-18}, "its_range_among_the_hybrids_in_decades": 0.7, "in_HSE06": {"coupling_eV_per_u½Å": 0.055, "coupling_taken_at": "Li_Ga–Li_i(+1)", "Sommerfeld_factor_at_300_K": 1.0, "coefficient_at_300_K_cm³_per_s": 6.7e-08, "cross_section_cm²": {"150 K": 7.6e-15, "450 K": 6.3e-15}, "its_activation_energy_near_300_K_eV": 0.0}}, "agreement_between_methods": {"the_level_lies": {"in the gap's lower half": "HSE06, DD-r²SCAN and HISS", "outside the gap": "r²SCAN"}, "the_lower_barrier_on_the_curves_is": {"the hole's": "HSE06, HISS and r²SCAN"}, "the_electron's_capture_is": {"inverted": "HSE06, DD-r²SCAN, HISS and r²SCAN"}, "the_hole's_capture_is": {"not inverted": "HSE06, DD-r²SCAN, HISS and r²SCAN"}, "range_of_λ_among_the_hybrids_as_percent_of_its_mean": 36}, "atoms_in_HSE06": {"orbital_that_takes_the_carrier": "By Löwdin's projections at x = 0.5 and one k-point, which can make like atoms differ, it has 54% on N4 (mostly p), 6% on N6 (mostly p) and 5% on N7 (mostly p), and 7% on the half of the atoms that is furthest from the defect.", "bonds_and_near_distances_that_change_most_Å_from_+1_to_0": ["N4–Li1 1.997 → 1.848", "N5–Li1 2.151 → 2.291", "Ga3–N4 1.999 → 1.912", "Ga4–Li1 2.506 → 2.579", "Ga5–Li1 2.507 → 2.578", "Ga6–N4 1.943 → 1.878"], "columns": "atom | place at x = 0, in Å from the defect's middle | move to x = 1, in Å | moments at x = 0 and 1, in μB | Bader charges likewise", "nearest_atoms": ["Li1 | -0.40 -0.23 -0.89 | -0.03 -0.02 0.13 | 0.03 0.01 | 0.86 0.85", "Li2 | 0.70 0.40 0.76 | 0.02 0.01 0.01 | 0.03 0.02 | 0.86 0.86", "N1 | 1.32 -1.07 -0.50 | 0.03 0.01 0.00 | 0.03 0.01 | -1.78 -1.78", "N2 | -0.27 1.68 -0.50 | 0.02 0.02 0.00 | 0.03 0.01 | -1.79 -1.78", "N3 | -0.29 -0.17 2.36 | 0.00 0.00 -0.01 | 0.69 0.67 | -1.33 -1.34", "N4 | -2.12 -1.22 -0.62 | 0.09 0.05 0.04 | 0.69 0.03 | -1.32 -1.75", "N5 | -0.30 -0.18 -3.04 | -0.01 0.00 -0.01 | 0.01 0.00 | -1.72 -1.71", "Ga1 | 1.30 2.66 0.07 | 0.01 0.01 0.00 | 0.00 0.00 | 1.66 1.65", "Ga2 | 2.95 -0.20 0.07 | 0.01 0.00 0.00 | 0.00 0.00 | 1.66 1.65", "Ga3 | -1.95 -1.12 -2.61 | -0.02 -0.01 0.12 | 0.02 0.00 | 1.67 1.66", "Ga4 | -0.29 1.72 -2.45 | 0.00 -0.03 0.01 | 0.00 0.00 | 1.67 1.67", "Ga5 | 1.35 -1.11 -2.45 | -0.02 0.01 0.01 | 0.00 0.00 | 1.67 1.67", "Ga6 | -3.54 -0.14 0.14 | 0.06 -0.06 -0.04 | 0.02 0.00 | 1.69 1.69", "N6 | -5.09 -1.09 -0.52 | -0.02 0.00 0.01 | 0.05 0.00 | -1.67 -1.69", "N7 | -3.49 -3.86 -0.52 | -0.01 -0.02 0.01 | 0.04 0.00 | -1.67 -1.69"]}, "curves_in_HSE06": {"columns": "x | Q in u½Å | the cell's energy in eV above its own minimum, of Li_Ga–Li_i(+1) | of Li_Ga–Li_i(0). Brackets mark a point that the curve leaves out, as one charge's electrons are changing their state there or before it, and a dash one that wasn't obtained.", "points": ["-2.47 | -4.33 | 2.594 | –", "-1.80 | -3.16 | 1.395 | –", "-1.18 | -2.07 | 0.600 | (1.265)", "-0.59 | -1.03 | 0.148 | (0.741)", "0.00 | 0.00 | 0.000 | (0.426)", "0.25 | 0.44 | 0.026 | 0.266", "0.50 | 0.88 | 0.100 | 0.125", "0.75 | 1.32 | 0.209 | 0.032", "1.00 | 1.75 | (0.320) | 0.000", "1.53 | 2.68 | (0.547) | 0.152", "2.04 | 3.57 | (1.009) | 0.612", "2.55 | 4.47 | – | 1.411", "3.08 | 5.40 | – | 2.612"]}, "host_crystal": {"primitive_cell_Å": ["3.1839 0.0000 0.0000", "-1.5920 2.7574 0.0000", "0.0000 0.0000 5.1846"], "supercell_matrix": [[3, -1, 1], [-2, -3, 2], [1, -2, -2]], "nearest_image_Å": 12.6, "means_over_directions_in_r²SCAN": {"optical_permittivity": 5.43, "static_permittivity": 9.95, "mean_longitudinal_optical_phonon_meV": 91}, "masses_of_one_band_and_valley_in_HSE06": {"electron": {"density_of_states": 0.2, "harmonic_mean": 0.2}, "hole": {"density_of_states": 1.4, "harmonic_mean": 0.51}}}, "notes_on_the_results": {"notes_with_values_in_HSE06_unless_they_name_another_method": ["In HSE06 and DD-r²SCAN the carrier changes its orbital on the defect between the minima. The curves keep to one orbital, so barriers beyond that change are less sure.", "In DD-r²SCAN the range of the electron's barrier includes an extension from a point at which two orbitals seem to mix, which tends to be too high.", "In r²SCAN the level lies outside the gap, so one of the two charges would give up its carrier to a band.", "In r²SCAN the carrier's orbital reaches across much of the cell, so its values may depend on the cell's size."]}, "run_times": ["HSE06 relaxation and search for lower electronic states in our DFT code, 3 runs (157 atoms): 24 to 35 s each on one H100.", "HSE06 in our DFT code: both charges' relaxations, the points of both curves, and the searches for lower electronic states (157 atoms): 193 s on one H100.", "HSE06 relaxation of the perfect supercell, and band edges in the primitive cell, in our DFT code (156 atoms): 19 s on one H200.", "HSE06 electron–phonon couplings with the band edges in our DFT code (157 atoms): 160 s on one H100.", "DD-r²SCAN in our DFT code: both charges' relaxations, the points of both curves, and the searches for lower electronic states (157 atoms): 262 s on one H100.", "DD-r²SCAN relaxation of the perfect supercell, and band edges in the primitive cell, in our DFT code (156 atoms): 17 s on one H200.", "HISS in our DFT code: both charges' relaxations, the points of both curves, and the searches for lower electronic states (157 atoms): 281 s on one H100.", "HISS relaxation of the perfect supercell, and band edges in the primitive cell, in our DFT code (156 atoms): 28 s on one H200.", "r²SCAN in our DFT code: both charges' relaxations, the points of both curves, and the searches for lower electronic states (157 atoms): 1,208 s on 32 vCPUs (Intel Xeon 6975P-C).", "r²SCAN relaxation of the perfect supercell, and band edges in the primitive cell, in our DFT code (156 atoms): 12 s on one H200."]}